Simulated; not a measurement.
{"formula": "Y5Al3", "space_group": "I4/mcm", "property": "Bader charges", "method": {"name": "r²SCAN, with Bader's analysis of the density", "program": "our DFT code", "known_error": "In our tests on over 100 crystals, our DFT code's and VASP's mean charges of an element differed by 0.01 e in the median, and by about 0.3 e at most, in perchlorates, where our DFT code's match a calculation with all the electrons."}, "notes": ["Sites are numbered by element in the order of the structure's list, and are given only where an element's atoms differ by 0.05 e or more.", "A Bader charge is not an oxidation state: in a salt it's usually smaller, and in an alloy it also counts how the atoms share the space.", "Our own script averages the atoms' charges, and gives any maximum of the density on a bond between two like atoms of a non-metal or metalloid to those atoms.", "Electrons between the atoms, as in an electride, count as an atom's unless the density has a maximum there."], "structure": {"cell": {"a": 12.036, "c": 5.822}, "sites": [["Y", "4b", 0, 0.5, 0.25], ["Y", "16k", 0.0841, 0.2169, 0], ["Al", "4a", 0, 0, 0.25], ["Al", "8h", 0.1601, 0.6601, 0]], "relaxed_in": "r²SCAN", "starting_structure": "a calculated one from the Alexandria database"}, "values": {"mean_charges_e": {"Y": 1.26, "Al": -2.1}, "charges_of_unlike_sites_e": {"Y1": 0.77, "Y2": 1.38, "Al1": -1.85, "Al2": -2.23}, "mean_basin_volumes_Å3": {"Y": 19.9, "Al": 37.1}}, "ground_state": {"method": "r²SCAN", "program": "our DFT code", "energy_above_hull_meV_per_atom": 3, "magnetic_order": "none"}, "run_times": {"this_property": ["Our DFT code, r²SCAN single point with Bader charges (16 atoms, 192 k-points): 34 s on 4 vCPUs (AMD EPYC)."]}}